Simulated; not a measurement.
{"property": "formation energy and charge levels of a defect in a 2D semiconductor or insulator", "host": "monolayer h-BN (honeycomb)", "formula": "BN", "defect": "Ga on a site of N", "symbol": "Ga_N", "series": ["Atoms on a site of N, in monolayer h-BN, with what is put in changing", "Monolayers with Ga on the site of an anion, with the host changing"], "method": "Plane-wave PAW DFT in our DFT code, on a free-standing monolayer that repeats only in its plane, with no symmetry and no vibrations. r²SCAN+rVV10 made 86 rough relaxations in a cell of 50 sites at one k-point, from different sites, remade bonds, random moves and net spins, and from the lowest neutral shapes among 120 relaxations in the learned potential PET-MAD and in another. r²SCAN+rVV10 relaxed the lowest few at each charge in the main cell of 162 sites at Γ, and HSE06, which has no dispersion here, relaxed the lowest few of those, and each charge's shape at the next. r²SCAN+rVV10 also tried HSE06's lowest. rev-vdW-DF2 relaxed only r²SCAN+rVV10's lowest, or failing that HSE06's. Each of these three functionals has its own lattice, which is held. Forces were brought under 0.025 eV/Å. The charges from −2 to +2 were tried. The screened hybrid is a single point on HSE06's structure. It is r²SCAN with a share of exact exchange that follows the sheet's calculated screening, from 18% at short range to 100% at long range. Spin–orbit coupling is only in the values that name it, which are single points with any moment along the normal. Each listed charge's lowest state in the main cell was tested by our DFT code's search for lower electronic states. A charged cell is corrected to a lone defect by our own form of the dielectric-slab correction (after Komsa and others, Phys. Rev. X 4, 031044), with r²SCAN+rVV10's static polarisabilities and the far atoms' potentials.", "lab_check_and_known_error": "This kind missed its lab check for levels, sites and ionisation energies, and passed it for the type of doping. The levels were measured by tunnelling in Mo and W dichalcogenides on substrates, while these sheets are free, and are themselves uncertain by 0.1 to 0.35 eV. With spin–orbit shifts added, HSE06's one-electron levels missed 21 measured depths by 0.30 eV on average (14% of the gap, against a mark of 10%), mostly by being shallower, and ordered 87% of clearly different pairs rightly. Its charge transition levels missed 12 by 0.29 eV (15%), the screened hybrid's by 0.27 (14%), and both ordered only 55% rightly. HSE06 had the measured type of doping in 24 of 26 cases, and the site, shape or spin in 10 of 14, some of them measured on thicker crystals, and two hosts' ionisation energies missed by 3% on average. Before doubtful measurements were set aside those were 25 of 29, 10 of 15 and, for three hosts, 6%. No formation energy was checked against a measurement. In r²SCAN+rVV10, and mostly in Mo and W dichalcogenides, a cell about twice as large moved formation energies and levels by 0.02 eV on average (under 1% of the mean energy or gap), though a shallow carrier's can move by 0.2. In that functional VASP repeated 49 formation energies to 0.02 eV on average (0.7% of their mean size), and 99 levels to under 0.01 eV (0.3% of the gap). In 59 cases from across this kind, a search with three times the starts found an HSE06 state that was over 0.1 eV lower (4% of a typical gap) at 10 of 195 charges, by up to 0.85 eV, though at none in a Mo or W dichalcogenide.", "definitions": "A defect counts as named while its guests stay near their sites and no other atom leaves its own by most of a bond. Other defects of the same atoms, such as swaps, weren't searched in full. Charge transition levels are thermodynamic, between the lowest shapes and spins found at each charge, and include the weakly screened energy of charging a sheet in vacuum. Of the band gaps, only the screened hybrid's and G₀W₀'s have that energy too, so a level just beyond another method's edge (a negative depth) can be inside a free sheet's gap. The screened hybrid's depths can be a few tenths of an eV too large, as its gap is mostly wider than G₀W₀'s and lacks spin–orbit coupling. A substrate or a dielectric would narrow the gap, and make donors and acceptors shallower. A carrier spreads over the cell if its mean weight on the outer half of the atoms is over 60% of that on all. A charge that is only such a carrier isn't counted, and a method that doesn't hold a charge has no value for its levels. A defect that is positive at mid-gap acts as a donor, and one that is negative as an acceptor, while a neutral one may still be a deep trap. There two charges are given where a level lies within 0.1 eV, and a neutral defect's spread carrier counts as given up. The screening length is 2π times the in-plane polarisability. One-electron levels are Kohn–Sham eigenvalues above that method's valence band, aligned by the far atoms with no charge correction. They're among the ten bands on either side of the last filled one, less those that spread over the cell. Without spin or spin–orbit coupling each holds two electrons. HSE06's solid reservoirs have r²SCAN+rVV10's cells, which are scaled to its own minimum unless they hold layers, chains or molecules. In a limit that is rich in one of the host's elements, the monolayer sets the other's, and no further compound is considered. A method in which the monolayer is unstable against its elements has no such limits. Heights count from the bent sheet, and nearest atoms are in Å from the defect's middle, with z along the normal. Moments are Hirshfeld's. A small v is a vacancy.", "notes": ["The bottom of this sheet's conduction band is a weakly bound state near the vacuum level, so depths from it are less sure.", "Ga_N(-1) bends or strains the whole cell, so its energy depends on the cell's size.", "At the charge +2 the atoms ended in HSE06 as another defect than when neutral, or didn't settle, so the levels and the stable charges leave it out.", "In HSE06 the level to the charge -2 lies well inside the conduction band, and isn't listed."], "host_values": {"lattice_constants_Å": {"HSE06": [2.495], "r²SCAN+rVV10": [2.499], "rev-vdW-DF2": [2.509]}, "bonds_in_HSE06_Å": {"B–N": [1.44]}, "band_gap_eV": {"HSE06": 5.67, "screened hybrid": 7.72, "r²SCAN+rVV10": 5.21, "rev-vdW-DF2": 4.36, "r²SCAN+rVV10 with spin–orbit coupling": 5.21, "G₀W₀ from r²SCAN, on HSE06's structure": 7.34}, "valence_band_from_the_vacuum_eV": {"HSE06": -6.57, "screened hybrid": -7.85, "r²SCAN+rVV10": -6.04, "rev-vdW-DF2": -5.97, "r²SCAN+rVV10 with spin–orbit coupling": -6.04}, "static_screening_length_in_r²SCAN+rVV10_Å": 8.6, "formation_energy_eV_per_formula_unit": {"HSE06": -2.67, "r²SCAN+rVV10": -2.69, "rev-vdW-DF2": -2.55}}, "formation_energy_when_neutral_eV": {"caution": "Some of these results are doubtful; see the notes after them.", "from solid Ga (Cmce) and N₂ gas": {"HSE06": 8.76, "r²SCAN+rVV10": 8.87, "rev-vdW-DF2": 8.32}, "on the two limits": "They are lower bounds, since a guest's own compounds with the host's elements may form first, which can raise them by several eV.", "B-rich, with Ga from solid Ga (Cmce)": {"HSE06": 6.09, "r²SCAN+rVV10": 6.18, "rev-vdW-DF2": 5.77}, "N-rich, with Ga from solid Ga (Cmce)": {"HSE06": 8.76, "r²SCAN+rVV10": 8.87, "rev-vdW-DF2": 8.32}, "notes_on_the_results": {"caution": ["The defect bends or strains the whole cell, so its energies depend on the cell's size, and a substrate would change them."]}}, "charge_with_the_Fermi_level_at_mid_gap": {"HSE06": "0", "screened hybrid": "0", "r²SCAN+rVV10": "0", "rev-vdW-DF2": "0"}, "charges_stable_within_the_gap": {"HSE06": [1, 0, -1], "screened hybrid": [1, 0, -1]}, "charge_transition_levels": [{"transition": "(+1/0)", "from_the_vacuum_eV": {"HSE06": -4.99, "screened hybrid": -5.02, "r²SCAN+rVV10": -4.97, "rev-vdW-DF2": -5.1, "r²SCAN+rVV10 with spin–orbit coupling": -4.97}, "above_the_valence_band_eV": {"HSE06": 1.58, "screened hybrid": 2.82, "r²SCAN+rVV10": 1.08, "rev-vdW-DF2": 0.87, "r²SCAN+rVV10 with spin–orbit coupling": 1.07}, "below_the_conduction_band_eV": {"HSE06": 4.09, "screened hybrid": 4.9, "r²SCAN+rVV10": 4.13, "rev-vdW-DF2": 3.49, "r²SCAN+rVV10 with spin–orbit coupling": 4.13}}, {"transition": "(0/-1)", "from_the_vacuum_eV": {"HSE06": -1.95, "screened hybrid": -2.16, "r²SCAN+rVV10": -2.14, "rev-vdW-DF2": -2.17, "r²SCAN+rVV10 with spin–orbit coupling": -2.14}, "above_the_valence_band_eV": {"HSE06": 4.62, "screened hybrid": 5.69, "r²SCAN+rVV10": 3.9, "rev-vdW-DF2": 3.81, "r²SCAN+rVV10 with spin–orbit coupling": 3.9}, "below_the_conduction_band_eV": {"HSE06": 1.05, "screened hybrid": 2.03, "r²SCAN+rVV10": 1.3, "rev-vdW-DF2": 0.56, "r²SCAN+rVV10 with spin–orbit coupling": 1.3}}], "agreement_of_the_methods": "HSE06, r²SCAN+rVV10 and rev-vdW-DF2 agree on the sign of the formation energy from the elements, and span 0.55 eV, or 6% of the largest. HSE06, screened hybrid, r²SCAN+rVV10 and rev-vdW-DF2 agree on its charge at mid-gap. From the vacuum, the 4 functionals' (+1/0) levels span 0.13 eV, or 2% of HSE06's gap. From the vacuum, the 4 functionals' (0/-1) levels span 0.22 eV, or 4% of HSE06's gap.", "states": [{"charge": 1, "method": "HSE06", "net_spin_μB": 1, "structure": "One Ga lies 2.18 Å along the normal and 0.07 Å sideways from a site of N, with 1 B at 2.31 Å. From it, that site's other neighbours are 2 B at 2.70 Å. The sheet bends by 0.4 Å across the cell.", "largest_moments_μB": ["Ga 0.41", "B 0.28", "N 0.06", "N 0.06"], "Bader_charges_e": ["Ga +0.50"], "one_electron_levels_in_the_gap_eV": {"HSE06": ["0.53: up, filled, 44% on B, 33% on Ga, 23% on N", "3.07: up, empty, 47% on B, 37% on Ga, 17% on N", "3.22: up, empty, 61% on Ga, 23% on B, 16% on N", "4.81: up, empty, 68% on B, 16% on Ga, 16% on N", "5.56: up, empty, 53% on B, 29% on N, 18% on Ga", "5.64: up, empty, 73% on B, 23% on N", "2.52: down, empty, 43% on B, 42% on Ga, 15% on N", "3.21: down, empty, 48% on B, 35% on Ga, 17% on N", "3.38: down, empty, 60% on Ga, 24% on B, 16% on N", "5.18: down, empty, 71% on B, 18% on N, 11% on Ga", "5.66: down, empty, 73% on B, 23% on N"], "r²SCAN+rVV10 with spin–orbit coupling": ["0.33: filled", "1.90: empty", "2.40: empty", "2.44: empty", "2.57 (×2): empty", "4.10: empty", "4.54: empty", "4.89: empty", "4.92: empty", "4.99: empty", "5.03: empty", "5.07 (×2): empty", "5.19 (×3): empty"]}, "charge_correction_eV": 0.92, "nearest_atoms": ["Ga 0.03 0.02 2.40", "B -0.12 -1.40 0.11", "B -1.27 0.59 0.11", "B 1.36 0.79 0.68", "N -1.22 2.04 0.18", "N 1.16 -2.08 0.18", "N -2.53 -0.05 0.03", "N -1.31 -2.17 0.03", "N 2.50 0.00 0.39", "N 1.25 2.16 0.39", "B 2.46 -1.43 0.24", "B 0.00 2.84 0.25", "B -2.57 -1.49 -0.01"], "next_states_found": [{"higher_by_eV": {"HSE06": 0.06}, "net_spin_μB": 1, "structure": "One Ga lies 2.41 Å along the normal and 1.31 Å sideways from a site of N, with 1 B at 2.41 Å. From it, that site's other neighbours are 2 B at 3.02 and 3.71 Å. The sheet bends by 0.2 Å across the cell."}]}, {"charge": 0, "method": "HSE06", "net_spin_μB": 0, "structure": "One Ga lies 1.94 Å along the normal and 0.07 Å sideways from a site of N, with 3 B at 2.13 and 2.40 (×2) Å. Around a taken site of N, B–B has closed from 2.50 to 2.14 Å. The sheet bends by 0.8 Å across the cell.", "Bader_charges_e": ["Ga +0.31"], "one_electron_levels_in_the_gap_eV": {"HSE06": ["0.16: filled, 37% on B, 35% on N, 28% on Ga", "2.13: filled, 43% on Ga, 42% on B, 15% on N", "4.29: empty, 55% on B, 30% on Ga, 15% on N", "4.66: empty, 47% on Ga, 34% on B, 20% on N"], "r²SCAN+rVV10 with spin–orbit coupling": ["0.13 (×2): filled", "1.88 (×2): filled", "3.63 (×2): empty", "3.75 (×2): empty", "5.19 (×2): empty"]}, "nearest_atoms": ["Ga -0.03 -0.02 -2.27", "B -0.14 -1.32 -0.26", "B -1.21 0.53 -0.26", "B 1.46 0.84 -1.01", "N -1.15 2.02 -0.37", "N 1.18 -2.00 -0.37", "N -2.48 -0.02 0.09", "N -1.26 -2.13 0.09", "N 1.36 2.21 -0.57", "N 2.60 0.08 -0.57", "B 2.50 -1.35 -0.43", "B 0.08 2.84 -0.43", "B -2.52 -1.45 0.18"], "next_states_found": [{"higher_by_eV": {"HSE06": 0.07}, "net_spin_μB": 0, "structure": "One Ga lies 2.43 Å along the normal and 0.08 Å sideways from a site of N, with 1 B at 2.25 Å. From it, that site's other neighbours are 2 B at 2.99 Å. Around a taken site of N, B–B has closed from 2.50 to 2.09 Å. The sheet bends by 0.4 Å across the cell."}, {"higher_by_eV": {"HSE06": 0.19}, "net_spin_μB": 0, "structure": "One Ga lies 1.83 Å along the normal and 0.26 Å sideways from a site of N, with 2 B at 2.12 Å. From it, that site's other neighbours are 1 B at 2.53 Å. The sheet bends by 0.6 Å across the cell."}]}, {"charge": -1, "method": "HSE06", "net_spin_μB": 1, "structure": "One Ga lies 1.73 Å along the normal and 0.08 Å sideways from a site of N, with 3 B at 2.07 (×2) and 2.22 Å. The sheet bends by 0.8 Å across the cell.", "largest_moments_μB": ["Ga 0.42", "B 0.21", "B 0.08", "B 0.08"], "Bader_charges_e": ["Ga +0.08"], "one_electron_levels_in_the_gap_eV": {"HSE06": ["0.44: up, filled, 85% on N, 15% on B", "2.71: up, filled, 48% on Ga, 41% on B, 11% on N", "2.80: up, filled, 54% on B, 27% on Ga, 19% on N", "3.31: up, filled, 47% on B, 35% on Ga, 18% on N", "0.46: down, filled, 85% on N, 15% on B", "2.97: down, filled, 45% on Ga, 44% on B, 11% on N", "3.09: down, filled, 54% on B, 28% on Ga, 18% on N", "5.21: down, empty, 47% on B, 37% on Ga, 16% on N"], "r²SCAN+rVV10 with spin–orbit coupling": ["0.45 (×2): filled", "2.41: filled", "2.63: filled", "2.68: filled", "2.90: filled", "3.01: filled", "4.43: empty"]}, "charge_correction_eV": 0.98, "nearest_atoms": ["Ga 0.00 0.04 2.43", "B 0.00 -1.47 0.80", "B -1.40 0.69 1.06", "B 1.40 0.69 1.06", "N 1.25 -2.18 0.49", "N -1.25 -2.18 0.49", "N -1.27 2.11 0.63", "N 1.27 2.11 0.62", "N 2.56 -0.04 0.55", "N -2.56 -0.04 0.55", "B 0.00 2.80 0.57", "B 2.51 -1.46 0.44", "B -2.51 -1.46 0.44"], "next_states_found": [{"higher_by_eV": {"HSE06": 0.05}, "net_spin_μB": 1, "structure": "One Ga lies 1.53 Å along the normal from a site of N, with 3 B at 2.03 Å. The sheet bends by 1.0 Å across the cell."}, {"higher_by_eV": {"HSE06": 0.12}, "net_spin_μB": 1, "structure": "One Ga lies 2.12 Å along the normal and 0.10 Å sideways from a site of N, with 1 B at 2.18 Å. From it, that site's other neighbours are 2 B at 2.54 Å. Of the host's atoms, these have drawn together: B–B from 2.50 to 1.90 Å. The sheet bends by 0.7 Å across the cell."}]}], "lowest_neutral_shapes_of_the_search": [{"method": "r²SCAN+rVV10, roughly, in the small cell", "above_the_lowest_eV": 0.0, "net_spin_μB": 0, "structure": "One Ga lies 1.86 Å along the normal from a site of N, with 3 B at 2.11 and 2.33 (×2) Å. The sheet bends by 0.5 Å across the cell."}, {"method": "r²SCAN+rVV10, roughly, in the small cell", "above_the_lowest_eV": 0.15, "net_spin_μB": 0, "structure": "One Ga lies 2.33 Å along the normal from a site of N, with 1 B at 2.24 Å. From it, that site's other neighbours are 2 B at 2.88 Å. Around a taken site of N, B–B has closed from 2.50 to 2.15 Å. The sheet bends by 0.3 Å across the cell."}, {"method": "r²SCAN+rVV10, roughly, in the small cell", "above_the_lowest_eV": 0.17, "net_spin_μB": 0, "structure": "One Ga lies 2.33 Å along the normal and 1.04 Å sideways from a site of N, with 1 B at 2.24 Å. From it, that site's other neighbours are 2 B at 2.87 and 3.48 Å. Around a taken site of N, B–B has closed from 2.50 to 2.10 Å. The sheet bends by 0.3 Å across the cell."}, {"method": "r²SCAN+rVV10, roughly, in the small cell", "above_the_lowest_eV": 0.65, "net_spin_μB": 2, "structure": "One Ga lies 2.14 Å along the normal and 0.06 Å sideways from a site of N, with 1 B at 2.31 Å. From it, that site's other neighbours are 2 B at 2.60 Å. Around a taken site of N, B–B has closed from 2.50 to 2.07 Å. The sheet bends by 0.3 Å across the cell."}], "run_times": ["r²SCAN+rVV10 single point in our DFT code (50 atoms): 9 s on 4 vCPUs (AMD EPYC).", "r²SCAN+rVV10 rough relaxations of the search, up to eight in turn, in our DFT code, 18 runs (50 atoms): 40 to 1,874 s each on 4 vCPUs (AMD EPYC, Intel Xeon).", "relaxations with a learned potential, and not DFT (50 atoms): 11 s on one shared H100.", "relaxations with the learned potential PET-MAD, and not DFT (50 atoms): 82 s on 16 vCPUs (Intel Xeon).", "r²SCAN+rVV10 single point in our DFT code, 7 runs (162 atoms): 28 to 372 s each on 16 vCPUs (AMD EPYC, AMD EPYC 9755, Intel Xeon).", "r²SCAN+rVV10 relaxation in our DFT code, 14 runs (162 atoms): 113 to 2,140 s each on 16 vCPUs (AMD EPYC, Intel Xeon, Intel Xeon 6975P-C).", "HSE06 single point in our DFT code (162 atoms): 16 s on one H200.", "HSE06 relaxation in our DFT code, 11 runs (162 atoms): 449 to 2,485 s each on 16 vCPUs (AMD EPYC, AMD EPYC 9755, Intel Xeon).", "HSE06 relaxation in our DFT code, 5 runs (162 atoms): 13 to 23 s each on one H200.", "HSE06 search for a lower electronic state in our DFT code, 4 runs (162 atoms): 680 to 12,138 s each on 16 vCPUs (AMD EPYC, AMD EPYC 9755).", "r²SCAN+rVV10 search for a lower electronic state in our DFT code, 6 runs (162 atoms): 105 to 6,179 s each on 16 vCPUs (AMD EPYC, AMD EPYC 9755, Intel Xeon).", "screened hybrid single point in our DFT code (162 atoms): 33 s on one H200.", "screened hybrid single point with a search for a lower electronic state in our DFT code, 5 runs (162 atoms): 1,278 to 2,950 s each on 32 vCPUs (AMD EPYC, Intel Xeon).", "rev-vdW-DF2 single point in our DFT code (162 atoms): 27 s on 16 vCPUs (AMD EPYC).", "rev-vdW-DF2 relaxation with a search for a lower electronic state in our DFT code, 5 runs (162 atoms): 72 to 742 s each on 16 vCPUs (AMD EPYC, AMD EPYC 9755, Intel Xeon).", "r²SCAN+rVV10 spin–orbit single point in our DFT code (162 atoms): 14 s on one H200.", "r²SCAN+rVV10 spin–orbit single point with a search for a lower electronic state in our DFT code, 5 runs (162 atoms): 74 to 425 s each on 32 vCPUs (AMD EPYC 9755, Intel Xeon).", "HSE06 search for a lower electronic state in our DFT code, 4 runs (162 atoms): 431 to 498 s each on 32 vCPUs (AMD EPYC, Intel Xeon)."]}